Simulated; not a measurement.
{"film": "Ni", "face": "Ni(111)", "precursor": "Ni(dmap)2", "co_reactants": ["(CH3)3CNH2"], "abbreviations": {"Hdmap": "1-dimethylamino-2-propanol, C5H13NO", "dmap": "1-dimethylamino-2-propoxide, C5H12NO"}, "about": "A calculated cycle of thermal atomic layer deposition (ALD), in growth on one face of the film itself, so it says nothing of nucleation on another material. Its values are calculated, and use a measurement only where they say so. The precursor and the process may never have been tried, and volatility wasn't calculated. * marks an adsorbed species, (g) a gas and (s) a solid. Formulas show which atoms are joined, and no multiple bonds.", "caveat": "In rev-vdW-DF2's tests of this slab with Cl, CO and an adatom, a finer k-mesh than the energies' moved an energy of adsorption by up to 0.01 eV (0.8%), a wider cell (where the site was the same) by 0.007 eV (0.4%), and more held layers by 0.01 eV (0.6%), where the percentages are of those energies' mean size. r²SCAN+rVV10 makes the clean slab a stronger magnet than rev-vdW-DF2 does (0.81 μB an atom against 0.65), and can stand apart on it: counted from CH₄ and H₂, it puts a C atom 0.48 eV higher, against at most 0.13 on the pure metals without spin.", "series": ["Thermal ALD on Ni(111) with (CH3)3CNH2, in which the metal's precursor changes", "Thermal ALD on Ni(111) from Ni(dmap)2, in which the co-reactant changes", "Thermal ALD from Ni(dmap)2 and (CH3)3CNH2, in which the film or its face changes"], "conditions": "Ni(dmap)2 at 10 Pa for 2 s, then (CH3)3CNH2 at 100 Pa for 10 s, each followed by 5 s in vacuum.", "method": {"slab": "The slab was cut from the crystal at rev-vdW-DF2's lattice (a = 3.497 Å), and is 6.1 Å thick, with its lowest 50% of atoms held. It's a magnet in rev-vdW-DF2, with up to 0.7 μB on an atom, and the learned potentials that proposed its structures take no spin.", "dft": "Plane-wave PAW DFT in our DFT code. Each adsorbed fragment and each step was calculated alone on a slab about 11 to 14 Å wide. Learned potentials proposed poses and paths, and rev-vdW-DF2 gave the structures and the adsorbates' harmonic vibrations. r²SCAN+rVV10, optB88-vdW and RPBE are single points on those. optB88-vdW is close kin to rev-vdW-DF2, so their agreement shows little. RPBE has no dispersion, and can leave a molecule unbound on those structures, which acts as a false barrier to its landing, so its kinetics means little for bulky precursors.", "network": "The steps were listed by rule: the loss of each ligand, the scissions of small fragments, chosen transfers of H and of ligands, and the ways to volatile products. A step outside that list may be faster. A metal complex or silane that any of our cycles doses is taken only in the pose in which it lands, even where a step makes it on the face. Some have a form that is lower by 0.2 to about 2 eV, so such a step can be far too slow. A larger ligand breaks down only by the one or two routes that a rough search with the learned potential PET-MAD found easiest, and takes H in one order. That choice matters: for one Ru precursor, adding other cycles' carbon fragments cut the growth 7 to 600 times, and the precursor's own deposition thousands of times.", "rates": "Harmonic transition-state theory, on the adsorbates' own modes less a saddle's lowest, with those under 50 cm⁻¹ raised to that, and ideal gases with their full entropy. There's no tunnelling, and equivalent paths count once. Diffusion and a molecule's landing in its adsorbed state are assumed to have no barrier. An atom joins or leaves a solid, with no barrier, as a bare adatom. On a flat face a lone one usually lies well above the solid, so the last ligand may leave more easily at a real step or island. A metal atom can also do so with one of the face's O, as at a kink, and in a further run with one halogen. Either can give etching, which may or may not be real. Where DFT's layers of a compound film's own elements, or of Al or Zn, gather into islands, atoms also pass straight between those and the solids, which can speed etching as well as growth, though a step's values are a lone adatom's. Other atoms first have to leave theirs.", "simulation": "Our own mean-field rate equations, with 15 sites a nm² and nothing fitted to measurements, ran from the clean face for up to 100 cycles. Residues can go on building up for thousands, so even a growth that isn't marked as still changing may later fall, or stop. By-products never return, one with a metal, Si or B but no C or H leaves no faster than its vapour pressure in that functional allows (where it isn't also a reactant, and the calculated solids and 100 Pa of O2 can make it up; RPBE's is often many powers of ten above the others', and can give false etching), and the face keeps its structure. In a cycle, residues stay on top and block the face, and a solid that their chemical potentials favour is only noted. The precursor was also run by itself, on the steps that all its cycles on this face share, and once more with its metal's carbides, nitrides, oxides and phosphides free to grow and one atomic layer of the film within reach. Any carbon of its own can also become graphite, with no barrier, in a third such run, and in no other. In those three its own O, and its N except on a nitride, are crowded as its other fragments are. No other solid has a surface of its own, so the model can miss the growth of an oxide that ends a real window. The cycles ended sooner only where they repeated exactly, or were very slow to integrate. Any others are marked as still changing if their deposit varied by over 5% plus 0.005 atoms a nm² in the last 30, unless they swing. A swing's mean can depend on the time steps. Bare foreign adatoms that are under 1e-20 a site name no solid, unless the face also holds islands of them, or bare carbon chains.", "crowding": "A fragment's binding weakens as in DFT's layers of it, or of one with the same two or more atoms other than H, and steeply beyond the densest, which a small cell can make too sharp for a large ligand. Any other, and NH3, is raised by the layer's spreading pressure times its van der Waals footprint, and if it's volatile by at most its binding. Any attraction in DFT's layers is left out, unless single atoms gather into islands. A gas with a calculated vapour pressure counts as volatile above 1e-4 Pa, a sharp switch that can itself start or stop the growth. Only this cycle's own layers lend their curves, so another cycle on this face may crowd the same fragment differently. A molecule that may lie on top of the layer takes almost no room, so one that evaporates slowly can pile up past a layer. A metal complex's saddle is raised as its reactants are, and any other by the mean of its two sides. There are no hydrogen bonds between unlike species, so NH3 and H2O are hindered too much. In 5678 of our rev-vdW-DF2 calculations of a fragment or a saddle in a layer of another, made after this rule was chosen, the mean rise was 0.52 eV, and 0.80 eV by this rule, whose mean error was 0.50 eV (77% of the rises' mean size). 40% of those layers were of O, CO, Cl or F, and 75% on pure metals. A full layer can jam, since a step's products need their whole size in it, which can give a false lack of growth. Growth can be very sensitive to those sizes: making one residue 7% smaller cut one cycle's a hundredfold, and giving fragments that differ only in H their own sizes, in place of one, moved some onsets by over 200 K, in several functionals alike. The model also assumes that H crowds only H, that bare metal atoms crowd only each other, that a co-reactant's own O, N, halogen, Si, B, Al or Zn species crowd only each other (but for O beside a halide or oxide precursor), and that all the rest crowd each other. In DFT's layers those groups do crowd each other. The assumption stands in for a real layer's defects and for reactions on top of it, so the groups' amounts can add up to more than a real face holds. One further run has a single group. Where a layer was calculated in two cells, and its lone fragment binds more strongly in the wider one than in the narrower, that gain is left out, as is any smaller repulsion."}, "checks_against_measurements": ["This model missed our pass mark against published processes (70% of each outcome right, and temperatures within 50 K, better than guessing their median and 75% in order). So did an earlier version, whose cases guided its changes. It ran at its own doses, on flat faces, and is fitted to no case, but wasn't built blind to any. Growth counted, self-limited or not, at any temperature that the paper tried, unless one foreign solid stayed favoured. The figures are rev-vdW-DF2's. Its new cases are too few for a pass. Of 6 processes that grew the metal, it grew it in 3, but all of those are just old cases with one more dose. In 6 that grew an oxide or a nitride, it grew no metal, but nothing else either. For 7 precursors, its temperatures of decomposition were a mean 219 K from the published ones (42% of the absolute temperature; +162 K with its sign), or 120 K (23%; +40 K) if their carbon can become graphite, against 85 K for guessing their median. Many of the published ones are only upper bounds, and one is disputed. On the old cases, which are no test of the changes, it grew the metal in 19 of the 24 that did (RPBE in 4, and rev-vdW-DF2 in 2 if every adsorbate crowds every other), and wrongly in 3 of the 11 that didn't. It was off by 78 K (16%; +58 K) in 18 lowest reported temperatures of growth, against 47 K for guessing, and by 267 K (50%; +255 K) in 8 of decomposition, or 126 K (24%; +37 K) with graphite, against 86 K. Temperatures outside 50 to 650 °C count as those ends, and without graphite 9 of the 15 precursors didn't decompose below 650 °C. Most of the processes that grew the metal burn the ligands of Ru, Rh or Ir, and none confirms the model's growth from a chloride, or of a silicide or an aluminide.", "The model also missed our pass mark on published processes for Co, Cu, Ni, Pt, W and four nitrides, with no silicide or aluminide among them. They were listed beforehand, but the model was then changed after runs on closely related cycles, and a few weren't calculated. In rev-vdW-DF2 it grew the metal in 13 of 15 that did (7 if every adsorbate crowds every other, and 4 in RPBE), though two of those were only a Cu precursor's own decomposition. The count stayed at 13 until more of nitrogen's steps were added, which made it 14, but that came after these results had been seen, so the gain is no test. It grew the metal in just 2 of 12 more that had been set aside as poorer tests. It grew a conducting nitride in 2 of 10 that did, and only from 450 °C. Of 28 that gave an oxide, another nitride or nothing, it wrongly grew the conductor in 11 (4 with that crowding), and nothing in 14. With O₂ or O₃ as the only co-reactant, all 12 processes of Co, Cu, Ni and W really gave oxides, but it gave the metal in 7. It was off by a mean 122 K (23% of the absolute temperature; +89 K with its sign) in 11 lowest reported temperatures of growth, most of all on the nitrides, against 79 K for guessing their median. In 11 temperatures of decomposition, many only bounds and none on Cu or Ni, it was off by 264 K (51%; +264 K), or 135 K (26%; +84 K) with graphite, against 66 K. Those figures count as 650 °C the 2 that didn't grow below that, and the 7 that didn't decompose (1 with graphite).", "Against the tabulated enthalpies of 26 whole reactions of 12 precursors (halides, carbonyls and RuO₄), for each molecule of precursor, the mean absolute error was 1.57 eV (47% of the mean size) in rev-vdW-DF2, 1.59 (47%) in r²SCAN+rVV10, 1.94 (57%) in optB88-vdW and 1.76 (52%) in RPBE. Every one was too far uphill in every method, so the methods' spread doesn't show this error. VASP repeated three of them in all but RPBE, and was a further 0.05 to 0.36 eV uphill (2% to 13% of the error). In rev-vdW-DF2, 93 differences between them of over 0.3 eV (5.1 on average) were 15% off, and 95% had the right sign. So rev-vdW-DF2 missed our pass mark (0.5 eV and 15%). For 3 that burn two precursors' ligands, the mean absolute error was 5.53 eV (8.9% of the mean size) in rev-vdW-DF2, 4.46 (7.1%) in r²SCAN+rVV10, 5.67 (9.1%) in optB88-vdW and 4.88 (7.8%) in RPBE. So rev-vdW-DF2 missed our pass mark (the same).", "Against 15 barriers of small molecules on Ru, Rh, Ir and NiAl, derived from measurements (three are those of functionals that match molecular beams, one of them RPBE), the mean absolute error was 0.41 eV (46% of the mean size) in rev-vdW-DF2, 0.50 (55%) in r²SCAN+rVV10, 0.35 (39%) in optB88-vdW and 0.16 (18%) in RPBE. On average rev-vdW-DF2 put the 7 from the gas 0.56 eV (77%) too low, the 5 splittings on the surface 0.29 eV (31%) too low and the 3 recombinations 0.28 eV (22%) too high. In rev-vdW-DF2, 29 differences between them of over 0.2 eV (0.87 on average) were 58% off, and 86% had the right sign. So rev-vdW-DF2 missed our pass mark (0.2 eV and 25%, with differences under 50% off and 85% right in sign). RPBE met it. Trends between faces are barely tested. No measured case had a halogen, a precursor or a large ligand, or was on Mo or a silicide.", "Against 9 binding energies of H, O and small molecules on Ru, Rh and Ir, derived from measurements, the mean absolute error was 0.33 eV (29% of the mean size) in rev-vdW-DF2, 0.49 (43%) in r²SCAN+rVV10, 0.33 (29%) in optB88-vdW and 0.29 (25%) in RPBE. In rev-vdW-DF2, all of them were too strong. RPBE's error is mostly that of NH₃ and two alkanes, which it binds too weakly or not at all. In rev-vdW-DF2, 7 differences between them of over 0.2 eV (0.61 on average) were 25% off, and 100% had the right sign. So rev-vdW-DF2 missed our pass mark (0.2 eV and 25%, with differences under 50% off and 85% right in sign). Trends between faces are barely tested. No measured case had a halogen, a precursor or a large ligand, or was on Mo or a compound."], "this_network": {"fragments": 101, "steps": {"with a saddle": 155, "with no saddle on their lowest proposed path": 2}, "layers": 17}, "how_steps_are_given": "Each functional's list is the reaction energy and the barrier (electronic, in eV), and log10 of the rate constant per second at 200, 300 and 400 °C. All are for the bare face, and count from reactants that lie apart, so crowding changes them. A rate is the constant times each reactant's coverage, and a landing's is for one site at its dose's pressure. The bonds and the prefactor are rev-vdW-DF2's, and the prefactor goes with the electronic barrier at 300 °C. The lists of fastest steps rank only scissions, chosen transfers and desorption, and not additions or most other reverse steps, which may be faster.", "cycle": {"simulation": "rev-vdW-DF2's at 400 °C", "outcome": "no growth of Ni, with solid C favoured; the precursor by itself deposits more if its residues can form Ni3C (which is unstable to its elements at 300 °C, and so stands for an impure film)", "route": "A closed route for one unit of film, which doesn't run at any useful rate. It's pieced together from the commonest steps in any of that simulation's cycles, with a preference for taking up a co-reactant and for ordinary by-products. On balance this route takes up no (CH3)3CNH2.", "net": {"reaction": "Ni(dmap)2(g) → Ni(s) + 2 CH3N(CH3)CH2C(CH3)O(g) + H2(g)", "electronic energy, and free energy at 200, 300 and 400 °C with each gas at 1 bar, in eV": {"rev-vdW-DF2": [1.03, -1.21, -1.61, -2.01], "r²SCAN+rVV10": [1.39, -0.84, -1.24, -1.64], "optB88-vdW": [1.13, -1.11, -1.51, -1.9], "RPBE": [0.17, -2.07, -2.47, -2.86]}, "agreement": "The functionals agree on the sign at 300 °C, where they differ by up to 1.23 eV, or 72% of its mean size.", "by_other_methods": {"about": "Enthalpy at 298 K, partly from measurement. The gases and the solid's free atoms are in each method, in Gaussians, with rev-vdW-DF2's vibrations. The atoms condense by their elements' measured enthalpies of sublimation (CRC Handbook, 2000), and a compound forms from its elements in rev-vdW-DF2. It has no spin–orbit coupling, whose lowering of a heavy atom would put deposition further downhill. No rate or simulation uses it. Against the tabulated enthalpies of 12 reductions of gaseous halides and oxides by H₂, the mean absolute error was 0.46 eV (20% of the mean size) in ωB97M-V, 0.55 (23%) in ωB97M(2) and 0.35 (15%) in CCSD(T). So ωB97M-V missed our pass mark (0.5 eV and 15%). On the 26 reactions by which the slabs' methods were checked, the mean absolute error was 0.72 eV (21% of the mean size) in ωB97M-V, 0.85 (25%) in ωB97M(2) and 0.32 (9.4%) in CCSD(T). On the 3 that burn ligands, the mean absolute error was 1.68 eV (2.7% of the mean size) in ωB97M-V, 1.68 (2.7%) in ωB97M(2) and 0.32 (2.1%) in CCSD(T) (on the 1 that gave a value). No scored case had Rh or Ir. The double hybrid ωB97M(2) can break down on Ni and Co complexes: it gives 4.0 eV for Ni(CO)4 → Ni + 4 CO, over twice CCSD(T)'s 1.9. No scored case had Co.", "enthalpy_at_25_°C_eV": {"CCSD(T)": 1.46, "ωB97M-V": 0.66, "ωB97M(2)": 1.64}}}, "doses": [{"dose": "Ni(dmap)2", "sum": "Ni(dmap)2(g) → Ni(s) + 2 CH3N(CH3)CH2C(CH3)O(g) + H2(g)", "steps": [{"step": "Ni(dmap)2(g) → Ni(dmap)2*", "rev-vdW-DF2": [-2.28, 0.0, 3.7, 3.7, 3.6], "r²SCAN+rVV10": [-2.98, 0.0, 3.7, 3.7, 3.6], "optB88-vdW": [-2.53, 0.0, 3.7, 3.7, 3.6], "RPBE": [0.22, 0.22, -3.9, -3.4, -3.0]}, {"step": "Ni(dmap)2* → Ni(CH3N(CH3)CH2C(CH3)O)(dmap)* + H*", "rev-vdW-DF2": [-0.42, 0.79, 7.4, 8.6, 9.5], "r²SCAN+rVV10": [-0.34, 1.04, 4.7, 6.4, 7.7], "optB88-vdW": [-0.31, 0.86, 6.6, 8.0, 9.0], "RPBE": [0.09, 0.63, 9.1, 10.0, 10.7], "bonds_at_the_saddle": "C–H 1.68 Å", "log10_prefactor": 15.6}, {"step": "Ni(CH3N(CH3)CH2C(CH3)O)(dmap)* → Ni(dmap)* + CH3N(CH3)CH2C(CH3)O*", "note": "Its lowest proposed path had no saddle. Any further barrier is the height of a pose on that path over the lowest one.", "rev-vdW-DF2": [0.13, 0.61, 7.5, 8.7, 9.6], "r²SCAN+rVV10": [0.05, 0.53, 8.3, 9.4, 10.2], "optB88-vdW": [0.16, 0.57, 7.9, 9.0, 9.9], "RPBE": [-0.26, 0.49, 8.8, 9.8, 10.5], "log10_prefactor": 14.1}, {"step": "Ni(dmap)* → Ni(CH3N(CH3)CH2C(CH3)O)* + H*", "rev-vdW-DF2": [0.11, 0.9, 5.8, 7.2, 8.2], "r²SCAN+rVV10": [0.34, 1.04, 4.4, 6.0, 7.2], "optB88-vdW": [0.17, 0.95, 5.3, 6.8, 7.8], "RPBE": [0.05, 0.99, 4.9, 6.4, 7.5], "bonds_at_the_saddle": "C–H 1.62 Å", "log10_prefactor": 15.1}, {"step": "Ni(CH3N(CH3)CH2C(CH3)O)* → Ni* + CH3N(CH3)CH2C(CH3)O*", "rev-vdW-DF2": [0.37, 0.68, 3.7, 4.9, 5.8], "r²SCAN+rVV10": [0.16, 0.35, 7.2, 7.8, 8.2], "optB88-vdW": [0.4, 0.71, 3.4, 4.7, 5.6], "RPBE": [1.12, 1.53, -5.4, -2.6, -0.6], "bonds_at_the_saddle": "Ni–O 2.56 Å", "log10_prefactor": 10.9}, {"step": "CH3N(CH3)CH2C(CH3)O* → CH3N(CH3)CH2C(CH3)O(g)", "times": "2", "rev-vdW-DF2": [1.6, 1.6, 3.7, 6.5, 8.5], "r²SCAN+rVV10": [2.11, 2.11, -1.7, 2.1, 4.8], "optB88-vdW": [1.68, 1.68, 2.9, 5.9, 7.9], "RPBE": [-0.38, 0.0, 13.0, 13.1, 13.1], "log10_prefactor": 20.6}, {"step": "2 H* → H2*, with no saddle by assumption", "note": "Many starts of H2* fell apart as they relaxed on the learned potential PET-MAD, so the simulation lets it split and rejoin with no saddle, beside any path that has one. DFT didn't test that.", "reaction_energy_eV": {"rev-vdW-DF2": 0.82, "r²SCAN+rVV10": 0.85, "optB88-vdW": 0.79, "RPBE": 0.76}}, {"step": "H2* → H2(g)", "rev-vdW-DF2": [0.26, 0.26, 11.8, 12.2, 12.4], "r²SCAN+rVV10": [0.35, 0.35, 10.9, 11.4, 11.7], "optB88-vdW": [0.2, 0.2, 12.5, 12.7, 12.9], "RPBE": [0.0, 0.0, 13.0, 13.1, 13.1], "log10_prefactor": 14.4}, {"step": "Ni* → Ni(s)", "reaction_energy_eV": {"rev-vdW-DF2": -1.17, "r²SCAN+rVV10": -1.26, "optB88-vdW": -1.11, "RPBE": -1.05}}]}]}, "competing_reactions": {"fastest_steps_of_each_reactant_and_ligand": {"Ni(dmap)2*": [{"step": "Ni(dmap)2* → Ni(CH3N(CH3)CH2C(CH3)O)(dmap)* + H*", "values": "as above"}, {"step": "Ni(dmap)2* → Ni(CH3N(CH2)CH2CH(CH3)O)(dmap)* + H*", "rev-vdW-DF2": [-0.37, 0.81, 5.6, 6.8, 7.7], "r²SCAN+rVV10": [-0.42, 0.89, 4.8, 6.2, 7.2], "optB88-vdW": [-0.21, 0.92, 4.5, 5.9, 6.9], "RPBE": [0.2, 1.14, 2.1, 4.0, 5.3], "bonds_at_the_saddle": "C–H 1.53 Å", "log10_prefactor": 14.0}, {"step": "Ni(dmap)2* + H* → Ni(dmap)* + Hdmap*", "note": "Its top is the highest of several saddles.", "rev-vdW-DF2": [0.39, 0.95, 4.1, 5.8, 7.0], "r²SCAN+rVV10": [0.66, 1.14, 2.0, 4.1, 5.5], "optB88-vdW": [0.41, 0.99, 3.7, 5.4, 6.7], "RPBE": [-0.14, 1.03, 3.2, 5.0, 6.3], "bonds_at_the_saddle": "Ni–O 1.96 Å, O–H 1.44 Å", "log10_prefactor": 14.1}, {"step": "Ni(dmap)2* → Ni(dmap)2(g)", "rev-vdW-DF2": [2.28, 2.28, -6.0, -1.9, 1.1], "r²SCAN+rVV10": [2.98, 2.98, -13.4, -7.9, -4.1], "optB88-vdW": [2.53, 2.53, -8.7, -4.0, -0.8], "RPBE": [-0.22, 0.0, 13.0, 13.1, 13.1], "log10_prefactor": 18.2}], "(CH3)3CNH2*": [{"step": "(CH3)3CNH2* → (CH3)3CNH2(g)", "rev-vdW-DF2": [1.24, 1.24, 4.8, 7.0, 8.4], "r²SCAN+rVV10": [1.36, 1.36, 3.5, 5.9, 7.5], "optB88-vdW": [1.33, 1.33, 3.9, 6.2, 7.8], "RPBE": [0.2, 0.2, 13.0, 13.1, 13.1], "log10_prefactor": 17.8}, {"step": "(CH3)3CNH2* → CH3C(CH2)(CH3)NH2* + H*", "rev-vdW-DF2": [0.15, 0.78, 5.6, 6.7, 7.6], "r²SCAN+rVV10": [0.03, 0.8, 5.4, 6.6, 7.5], "optB88-vdW": [0.28, 0.89, 4.5, 5.8, 6.8], "RPBE": [0.58, 1.09, 2.3, 4.0, 5.3], "bonds_at_the_saddle": "C–H 1.57 Å", "log10_prefactor": 13.6}], "dmap*": [{"step": "dmap* → CH3N(CH3)CH2C(CH3)O* + H*", "rev-vdW-DF2": [0.16, 0.87, 5.5, 6.9, 7.9], "r²SCAN+rVV10": [0.29, 1.0, 4.2, 5.8, 7.0], "optB88-vdW": [0.25, 0.97, 4.5, 6.1, 7.2], "RPBE": [0.39, 1.01, 4.1, 5.7, 6.8], "bonds_at_the_saddle": "C–H 1.50 Å", "log10_prefactor": 14.6}, {"step": "dmap* → CH3N(CH2)CH2CH(CH3)O* + H*", "rev-vdW-DF2": [0.04, 0.88, 5.1, 6.4, 7.4], "r²SCAN+rVV10": [0.11, 0.9, 4.9, 6.3, 7.3], "optB88-vdW": [0.13, 0.99, 3.9, 5.5, 6.6], "RPBE": [0.28, 1.08, 2.9, 4.6, 5.9], "bonds_at_the_saddle": "C–H 1.53 Å", "log10_prefactor": 14.2}]}, "the_precursor_alone": {"about": "One dose and purge of the precursor on the clean face at 400 °C, in rev-vdW-DF2's simulation.", "gases_given_off_less_taken_up_per_nm2": {"CH3N(CH3)CH2C(CH3)O(g)": 92, "H2(g)": 63, "Ni(dmap)2(g)": -48, "HCN(g)": 3.1, "CO(g)": 2.8, "CO2(g)": 0.14, "C2H2(g)": 0.03}, "left_on_each_nm2": {"C2*": 4.7, "C*": 0.093}, "one_of_its_routes": "Ni(dmap)2(g) → Ni(s) + 2 CH3N(CH3)CH2C(CH3)O(g) + H2(g)", "steps": [{"step": "Ni(dmap)2(g) → Ni(dmap)2*", "values": "as above"}, {"step": "Ni(dmap)2* → Ni(CH3N(CH3)CH2C(CH3)O)(dmap)* + H*", "values": "as above"}, {"step": "Ni(CH3N(CH3)CH2C(CH3)O)(dmap)* → Ni(dmap)* + CH3N(CH3)CH2C(CH3)O*", "values": "as above"}, {"step": "Ni(dmap)* → Ni(CH3N(CH3)CH2C(CH3)O)* + H*", "values": "as above"}, {"step": "Ni(CH3N(CH3)CH2C(CH3)O)* → Ni* + CH3N(CH3)CH2C(CH3)O*", "values": "as above"}, {"step": "CH3N(CH3)CH2C(CH3)O* → CH3N(CH3)CH2C(CH3)O(g)", "times": "2", "values": "as above"}, {"step": "2 H* → H2*, with no saddle by assumption", "values": "as above"}, {"step": "H2* → H2(g)", "values": "as above"}, {"step": "Ni* → Ni(s)", "values": "as above"}]}, "by_thermodynamics": {"about": "Each reactant's most favourable overall reaction by itself or with the film, whatever its rate, among the calculated solids and this network's gases, by rev-vdW-DF2's free energy at 300 °C.", "Ni(dmap)2": {"reaction": "Ni(dmap)2(g) → Ni(s) + 3 C(s) + CO2(g) + N2(g) + 6 CH4(g)", "electronic energy, and free energy at 200, 300 and 400 °C with each gas at 1 bar, in eV": {"rev-vdW-DF2": [-3.19, -8.85, -9.89, -10.92], "r²SCAN+rVV10": [-3.03, -8.68, -9.73, -10.75], "optB88-vdW": [-3.25, -8.9, -9.94, -10.97], "RPBE": [-5.11, -10.76, -11.8, -12.83]}, "agreement": "The functionals agree on the sign at 300 °C, where they differ by up to 2.07 eV, or 20% of its mean size."}, "(CH3)3CNH2": {"reaction": "(CH3)3CNH2(g) → 5/4 C(s) + 1/2 N2(g) + 11/4 CH4(g)", "electronic energy, and free energy at 200, 300 and 400 °C with each gas at 1 bar, in eV": {"rev-vdW-DF2": [-0.53, -2.19, -2.48, -2.77], "r²SCAN+rVV10": [-0.49, -2.15, -2.44, -2.73], "optB88-vdW": [-0.62, -2.29, -2.58, -2.87], "RPBE": [-0.92, -2.58, -2.88, -3.17]}, "agreement": "The functionals agree on the sign at 300 °C, where they differ by up to 0.44 eV, or 17% of its mean size."}}, "decomposition_in_the_gas": {"method": "Single points in Gaussian bases in our DFT code, on PBE0-D3(BJ) structures, for the single steps that a search with the learned potential OrbMol-v2 found likeliest. Saddles have transition-state theory's rates, and bonds that break without one a ceiling, from rejoining at every collision. The rates are for 10 Pa of the vapour in 100 Pa of N2, and are forward ones alone, so less is lost where the products rejoin. Surfaces, chains and routes of several steps aren't counted, and can be far faster. Against 5 measured rates of silanes' and aluminium alkyls' eliminations at high pressure, the rates were off by a mean factor of 18.1 in ωB97M-V, 19.8 in PBE0-D3(BJ) and 86.0 in r²SCAN-D4. As free-energy barriers, in ωB97M-V, 8 differences between them of over 0.2 eV (0.68 on average) were 29% off, and 100% had the right sign. So ωB97M-V missed our pass mark (tenfold, with differences under 50% off and 85% right in sign). No transition metal's rate was checked, nor the slowing at low pressure. These rates aren't in the simulation.", "Ni(dmap)2": {"fastest_at_400_°C": "Ni(dmap)2 → NiH(dmap) + CH3N(CH3)CH2C(CH3)O", "doubts": ["Some of these results are doubtful; see the notes after them."], "log10 of the calculated channels' forward rate per second at 200, 300 and 400 °C": {"ωB97M-V": [-4.7, -1.4, 0.9], "PBE0-D3(BJ)": [-3.3, -0.3, 1.9], "r²SCAN-D4": [-3.3, 0.2, 2.5], "ωB97M(2)": [-8.7, -3.2, 0.1], "CCSD(T)": [-6.8, -1.6, 0.8]}, "notes_on_the_results": {"doubts": ["The total lacks Ni(dmap)2 → Ni(dmap)(CH3) + CH3N(CH3)CH2CHO, which has no rate but may be faster.", "The fastest channel, Ni(dmap)2 → NiH(dmap) + CH3N(CH3)CH2C(CH3)O, needs a change of spin, so its real rate may be lower by many powers of ten.", "ωB97M-V's energy of Ni(dmap)2 → NiH(dmap) + CH3N(CH3)CH2C(CH3)O is 44 kJ/mol below CCSD(T)'s 293 (both electronic), so the main value is unsure.", "The energy of Ni(dmap)2 → NiH(dmap) + CH3N(CH3)CH2C(CH3)O by ωB97M(2) lies 49 kJ/mol outside the other functionals' 243 to 262 (all electronic). Either side may be wrong."]}}, "(CH3)3CNH2": {"fastest_at_400_°C": "(CH3)3CNH2 → CH3C(CH3)NH2 + CH3", "log10 of a ceiling on the calculated channels' forward rate per second at 200, 300 and 400 °C": {"ωB97M-V": [-17.9, -11.6, -7.0], "PBE0-D3(BJ)": [-16.1, -9.9, -5.6], "r²SCAN-D4": [-13.8, -7.9, -3.9], "ωB97M(2)": [-18.6, -12.3, -7.6], "CCSD(T)": [-18.3, -11.8, -7.1]}}}}, "simulated_growth": {"about": "Simulated every 25 °C. Growth is the metal's atoms a nm² in the last cycle, and counts from 0.15. It's unlimited, as in chemical vapour deposition, if it's over 30 or if a dose of the precursor by itself still deposits over a quarter as much after 200 to 1,900 s of it, on the shared steps, which lack any traps or routes that this cycle's add. That deposit may then still be changing, by tenfold or more. What one reactant deposits otherwise is named at about that share, and etching is a net loss of the metal. Such rates assume an endless supply of gas. Self-limited growth needn't be saturated, since the cycle may clear the residues that stop a reactant by itself. A window is where growth is self-limited, the metal's share of the deposit is within 9 at.% of the film's, the precursor doesn't go on depositing with its residues, and no foreign solid is named. One is named only if it's favoured at the end of every dose (in unlimited growth, of the precursor's), among the elements and the incomplete set of compounds, nearly all binary, that were calculated. The face also has to hold over one atom a nm² of each of its foreign elements, even if only in whole ligands, so a solid may be favoured within a window too. Of several, the one that gains most for each of its atoms is named, though another may be more stable. All four functionals put every checked deposition from a halide, a carbonyl or RuO4 too far uphill, by about half of its enthalpy's mean size, so a lack of growth, or etching, may be false even where they agree.", "doubt": "With no Hubbard U, rev-vdW-DF2 forms NiO from its elements with a static energy of -1.50 eV, 40% less in size than r²SCAN+rVV10's -2.51, so it may miss an oxide. The precursor's carbon has no sink in the model's main runs, so any that stays shuts the face, and limits the growth by assumption. A lack of deposition by the precursor alone, or a window's upper end, is therefore no sign that it's stable. In the other limit, if its carbon can also become graphite with no barrier, which may be too easy, the precursor alone first goes on depositing at 150 °C in rev-vdW-DF2. Only bare C atoms and chains become graphite, so any other fragments can jam the face, and delay that by over 100 K.", "rev-vdW-DF2": {"outcomes": {"50 to 150 °C": "no growth of Ni, with solid C favoured", "175 to 650 °C": "no growth of Ni, with solid C favoured; the precursor by itself deposits more if its residues can form Ni3C (which is unstable to its elements at 300 °C, and so stands for an impure film)"}, "°C": [100, 150, 200, 250, 300, 350, 400], "Ni in a cycle": [0, 0, 0, 0.0074, 0, 0, 0], "Ni from the precursor alone, with no sink for its carbon": [0, 0, 0, 0.0098, 0.024, 0.048, 0.12], "the same if its residues can form solids": [0, 0, 0.37, 0.51, 0.67, 0.75, 0.88], "Ni from the precursor alone, if its residues can form solids, and its carbon graphite, with no barrier": [0, 0.19, 0.34, 0.46, 0.6, 0.7, 0.84], "earlier_cycles_that_did_grow_where_the_last_doesn't,_if_ten_or_more": {"300 °C": 11}, "C left in broken ligands by its first dose": [11, 11, 11, 9.6, 7.8, 8.6, 9.5], "at_400_°C_where_the_cycles_give_no_growth": {"left_on_each_nm2": {"CCC*": 5.3}}}, "r²SCAN+rVV10": {"outcomes": {"50 to 650 °C": "no growth of Ni, with solid C favoured"}, "°C": [100, 150, 200, 250, 300, 350, 400], "Ni in a cycle": [0, 0.01, 0, 0, 0, 0, 0], "Ni from the precursor alone, with no sink for its carbon": [0, 0, 0, 0, 0, 0, 0], "Ni from the precursor alone, if its residues can form solids, and its carbon graphite, with no barrier": [0.021, 0.028, 1.9, 11, 120, 1100, 7400], "C left in broken ligands by its first dose": [11, 12, 11, 9.3, 9.0, 9.1, 9.5], "at_400_°C_where_the_cycles_give_no_growth": {"left_on_each_nm2": {"CCC*": 5.3}, "most_limiting_step": "None was confirmed. Making C* + N* → CN* ten times faster both ways raises the growth a few cycles later from 4.9e-07 to 1.5e-06, the most of 1 tried that pile up no residue, but that gain fades. Over the last 20 of 200 more cycles the mean growth is 3.5e-10 with that haste, and 6.1e-10 without. No other step was followed so long."}}, "optB88-vdW": {"outcomes": {"50 to 150 °C": "no growth of Ni, with solid C favoured", "175 to 325 °C": "no growth of Ni, with solid C favoured; the precursor by itself deposits more if its residues can form Ni3C (which is unstable to its elements at 300 °C, and so stands for an impure film)", "350 to 650 °C": "no growth of Ni, with solid C favoured"}, "°C": [100, 150, 200, 250, 300, 350, 400], "Ni in a cycle": [0, 0.045, 0.017, 0.066, 0, 0, 0], "Ni from the precursor alone, with no sink for its carbon": [0.024, 0, 0.021, 0.27, 0.66, 3.6, 12], "the same if its residues can form solids": [0.024, 0, 0.84, 2.0, 3.5, 4.1, 4.4], "Ni from the precursor alone, if its residues can form solids, and its carbon graphite, with no barrier": [0.024, 0.25, 0.8, 1.8, 2.9, 3.6, 4.0], "still_changing_in_the_last_cycle": "100, 150 to 175 and 250 to 275 °C", "earlier_cycles_that_did_grow_where_the_last_doesn't,_if_ten_or_more": {"175 °C": 11, "250 °C": 25, "275 °C": 42, "300 °C": 20}, "C left in broken ligands by its first dose": [11, 11, 11, 10, 7.4, 8.9, 9.4], "at_400_°C_where_the_cycles_give_no_growth": {"left_on_each_nm2": {"CCC*": 5.3}}}, "RPBE": {"outcomes": {"50 to 575 °C": "no growth of Ni", "600 to 650 °C": "no growth of Ni, with solid C favoured"}, "°C": [100, 150, 200, 250, 300, 350, 400], "Ni in a cycle": [0, 0, 0, 0, 0, 0, 0], "Ni from the precursor alone, with no sink for its carbon": [0, 0, 0, 0, 0, 0, 0], "Ni from the precursor alone, if its residues can form solids, and its carbon graphite, with no barrier": [0, 0, 0, 0, 0, 0, 0], "C left in broken ligands by its first dose": [0, 0, 0, 0, 0, 0, 0], "at_400_°C_where_the_cycles_give_no_growth": {"left_on_each_nm2": {}, "most_limiting_step": "Ni(dmap)2* → Ni(CH3N(CH3)CH2C(CH3)O)(dmap)* + H*, in the dose and purge of Ni(dmap)2. Its barrier on the bare face is 0.63 eV. Made ten times faster both ways, it raises the growth a few cycles later from 0.0001 to 0.00097, the most of 23 tried that pile up no residue. Over the last 20 of 200 more cycles the mean growth is 0.00093 with that haste, and 9.6e-05 without."}}, "rev-vdW-DF2, if every adsorbate crowds every other": {"50 to 175 °C": "no growth of Ni, with solid C favoured", "200 to 650 °C": "no growth of Ni, with solid C favoured; the precursor by itself deposits more if its residues can form Ni3C (which is unstable to its elements at 300 °C, and so stands for an impure film)"}}, "one_simulated_cycle": {"about": "Cycle 100 of rev-vdW-DF2's simulation at 400 °C, on each nm². Only the largest amounts are given.", "doses": [{"dose": "Ni(dmap)2", "gases_given_off_less_taken_up": {}, "left_after_its_purge": {"CCC*": 5.3}}, {"dose": "(CH3)3CNH2", "gases_given_off_less_taken_up": {}, "left_after_its_purge": {"CCC*": 5.3}}]}, "simulated_window_up_to_400_°C": {"rev-vdW-DF2": "none", "r²SCAN+rVV10": "none", "optB88-vdW": "none", "RPBE": "none", "agreement": "No functional has one.", "rev-vdW-DF2, if every adsorbate crowds every other": "none"}}